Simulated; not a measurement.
{"formula": "Zr3NiPd3As4", "space_group": "Pm", "property": "plasma frequency and Fermi velocity", "method": {"name": "r²SCAN", "program": "The DFT code and BoltzTraP2 26.3.1", "known_error": "In our tests on 28 metals, its plasma frequencies missed the measured ones by 13% in the median and were mostly too high, most of all in the magnets Fe and FeSn, at 1.7 and 2.6 times the measured."}, "notes": ["BoltzTraP2 interpolated the bands from 774 irreducible k-points. The sums over the Fermi surface are at 300 K, without spin–orbit coupling. The plasma frequency is Drude's, unscreened. All electrons are taken to have one mean free path λ, which isn't calculated. Correlations that make electrons heavier are left out."], "caution": "Some of these results are doubtful; see the notes after them.", "structure": {"cell": {"a": 6.588, "b": 3.884, "c": 7.646, "beta": 91.48}, "sites": [["Zr", "1a", 0, 0, 0], ["Zr", "1a", 0.4954, 0, 0.1277], ["Zr", "1b", 0.5628, 0.5, 0.5016], ["Ni", "1b", 0.1847, 0.5, 0.2557], ["Pd", "1a", 0.3935, 0, 0.7464], ["Pd", "1a", 0.889, 0, 0.381], ["Pd", "1b", 0.6706, 0.5, 0.8738], ["As", "1a", 0.2742, 0, 0.4258], ["As", "1a", 0.8049, 0, 0.6926], ["As", "1b", 0.2725, 0.5, 0.9448], ["As", "1b", 0.7936, 0.5, 0.1914]], "relaxed_in": "r²SCAN", "starting_structure": "a calculated one from the Open Quantum Materials Database"}, "values": {"plasma_frequency_eV": 1.11, "rms_fermi_velocity_1e5_m_per_s": 2.88, "resistivity_times_mean_free_path_1e-16_ohm_m2": 120, "lowest_plasma_frequency_eV": 0.97, "highest_plasma_frequency_eV": 1.2, "resistivity_times_mean_free_path_along_best_axis_1e-16_ohm_m2": 103, "resistivity_times_mean_free_path_along_worst_axis_1e-16_ohm_m2": 163}, "ground_state": {"method": "r²SCAN", "program": "dft", "energy_above_hull_meV_per_atom": 22, "magnetic_order": "none"}, "notes_on_the_results": {"notes": ["The plasma frequency is 1.20 eV at 9° from [101], 1.15 along b and 0.97 along [10−1], with a root mean square of 1.11. On their own k-mesh, these sums have 0.10 states per eV and atom at the Fermi level.", "The resistivity times λ is 103 × 10⁻¹⁶ Ω m² along b, 110 at 11° from [101] and 163 at 3° from [10−1], with a harmonic mean of 120.", "In this method it has few carriers, whose number rests on a slight overlap of the bands, so these figures are only rough."]}, "run_times": {"this_property": ["r²SCAN single point with band energies, 5 runs (11 atoms, 240 k-points): from 20 s (bands at 105 k-points) to 56 s (bands at 774 k-points) on 16 vCPUs (AMD EPYC), summing to 3.3 min.", "BoltzTraP2, band interpolation and Boltzmann transport, 3 runs (11 atoms, 4 bands): from 2 s (105 irreducible k-points) to 4 s (774 irreducible k-points) on 4 vCPUs (AMD EPYC), summing to 9 s.", "Together these used 53 vCPU-minutes."]}}